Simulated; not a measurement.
{"formula": "C5H3N3", "space_group": "P2_12_12_1", "property": "lattice thermal conductivity", "of": {"temperature_K": 600}, "method": {"name": "the phonons' Boltzmann equation with three-phonon, four-phonon and isotope scattering, and wave-like tunnelling between branches, on forces from r²SCAN+rVV10", "program": "The DFT code, phono3py 4.13 and FourPhonon 1.3, with our own scripts for the force constants", "known_error": "In our tests near 300 K, some in PBEsol, crystals that were too anharmonic for this method or had imaginary modes came out at 0.3 to 4 times the measured value."}, "notes": ["An element's sites are numbered in the order in which the structure lists them.", "Wavevectors q are in the reciprocal axes of the conventional cell.", "The remaining notes are on the crystal's structure and ground state.", "In a crystal of molecules, the gap in r²SCAN+rVV10 was typically 35 to 45% narrower than by G₀W₀ in our tests."], "caution": "Some of these results are doubtful; see the notes after them.", "values": {"conductivity_W_per_m_K": null}, "structure": {"cell": {"a": 3.696, "b": 8.033, "c": 15.639}, "sites": [["C", "4a", 0.0474, 0.0846, 0.4002], ["C", "4a", 0.0533, 0.5278, 0.4178], ["C", "4a", 0.1163, 0.258, 0.3821], ["C", "4a", 0.1463, 0.5541, 0.7909], ["C", "4a", 0.2363, 0.5733, 0.3439], ["H", "4a", -0.0469, 0.6205, 0.4623], ["H", "4a", -0.0001, 0.5275, 0.7323], ["H", "4a", 0.214, 0.2977, 0.8285], ["N", "4a", -0.0094, 0.9444, 0.4094], ["N", "4a", -0.0087, 0.3689, 0.4378], ["N", "4a", 0.2052, 0.7143, 0.8092]], "relaxed_in": "r²SCAN+rVV10", "starting_structure": "a measured one from the Crystallography Open Database"}, "ground_state": {"method": "r²SCAN+rVV10", "program": "dft", "energy_above_hull_meV_per_atom": 335, "magnetic_order": "none"}, "notes_on_the_results": {"notes": ["The conductivity isn't settled, since the calculation gives its phonons a mean width of 47.6% of their frequencies, counting none as over 100%, which is too wide for the method, whose limit is 8%. That width may be the method's error, since the crystal has stiff bonds, with phonons up to 3230 cm⁻¹, and where such bonds swing, as in a molecular ion, this method can overstate four-phonon scattering. Without four-phonon scattering, whose calculated rates are unsure once they are so high, the mean width would be 4.8%. The fitted force constants give no imaginary phonon.", "Much of the heat would pass by tunnelling between modes, which this method overestimates in a crystal of weakly bound layers, chains or molecules. The solution itself came to 2.71 W/(m K), as a mean over directions. That and the figures below may be far off, and count as no values. In our tests, crystals that were too anharmonic mostly came out at 0.4 to 0.9 times their measured conductivities, but CuI at 4 times. The force constants were fitted to the forces in 70 randomly displaced supercells, with Born charges found by perturbation theory with r²SCAN.", "By direction, the solution came to 0.90 W/(m K) along a, 4.99 along b and 2.25 along c. The lowest isn't settled, since much of it is tunnelling between modes, which this method overestimates across weakly bound layers or chains. The middle principal value, 2.25, may be too high, since 96% of it is tunnelling between modes, which this method overestimates across weakly bound chains or molecules.", "The heat capacity is 2.57 MJ/(m³ K). In displacements as large as classical thermal motion's, the cubic forces are 19% of the harmonic ones. The strongest bonds set that figure, which says little of a loosely held atom. Over all the modes, most of which carry little heat, the phonons' widths are on average 47.6% of their frequencies, and would be 4.8% without four-phonon scattering. Four-phonon collisions make 54% of the scattering of those that carry the heat.", "Half of the heat is carried by phonons below 35 cm⁻¹, and nine tenths below 73, in a spectrum that reaches 3230 and whose widest gap runs from 2302 to 3169. Half is carried by free paths of over 1.3 nm, in modes that hold 0.66% of the heat capacity. Half is carried by phonons that are faster than 1.7 km/s, and half by those that live longer than 0.61 ps. These medians follow whichever modes still carry the heat, so more scattering can raise them.", "By frequency, 16% of the heat is carried below 20 cm⁻¹, and from there, in steps of 10 cm⁻¹, the shares are 23, 23, 11, 9, 7, 3, 3 and 2%, with 4% above 100. By branch, counted from the lowest at each wavevector, the first 6 carry 31, 17, 20, 8, 6 and 4%, and the other 126 together 15%.", "These are the 8 modes with the largest shares of the heat on this mesh of 81 wavevectors, each with its number of equivalent wavevectors, its frequency, speed and lifetime, and their joint share: branch 3 at q = (0, 0, 1/3), ×2, 25 cm⁻¹, 3.2 km/s, 2.0 ps, 7.8%; branch 1 at q = (1/9, 1/3, 0), ×4, 35 cm⁻¹, 1.9 km/s, 1.1 ps, 5.5%; branch 1 at q = (1/9, 0, 1/3), ×4, 19 cm⁻¹, 1.6 km/s, 2.0 ps, 5.4%; branch 2 at q = (0, 0, 1/3), ×2, 19 cm⁻¹, 2.4 km/s, 2.3 ps, 5.4%; branch 1 at q = (0, 0, 1/3), ×2, 16 cm⁻¹, 2.5 km/s, 1.5 ps, 3.6%; branch 2 at q = (1/9, 0, 1/3), ×4, 21 cm⁻¹, 1.7 km/s, 1.2 ps, 3.5%; branch 1 at q = (1/9, 1/3, 1/3), ×8, 34 cm⁻¹, 1.8 km/s, 0.44 ps, 3.4%; branch 5 at q = (1/9, 0, 1/3), ×4, 46 cm⁻¹, 3.4 km/s, 0.28 ps, 3.3%. The modes nearest Γ also stand for the longer waves that the mesh misses, so their shares, and those of the lowest frequencies, depend on the mesh. The four-phonon rates are sampled at random, so the lifetime and share of a mode that is scattered mostly that way can be far off.", "It would be 6% higher without four-phonon scattering, the same with one isotope of each element, and the same by relaxation times. Tunnelling between modes gives 98% of it, or 2.7 W/(m K), which is left out of the shares of the heat above. In grains of 100 nm, whose walls scatter every phonon, it is 2.71 W/(m K), or 100% as much. That includes 2.7 W/(m K) of tunnelling, which was calculated again with the walls' scattering added to the modes' widths. Of the heat in those grains, tunnelling aside, half is carried below 35 cm⁻¹ and nine tenths below 74, and the lowest three branches carry 67%. Tunnelling isn't calculated again for the mean values without four-phonon scattering and with one isotope of each element, but is held at 2.7 W/(m K).", "By the fitted force constants, the lowest optical mode at Γ is 40 cm⁻¹, with 60% of its kinetic energy on C (17% on C4 and 17% on C5) and 36% on N (15% on N3 and 14% on N1); and the lowest mode of the waves that double the cell, at q = (0, 0, 1/2), is 25 cm⁻¹, with 57% of its kinetic energy on C (12% on C2 and 12% on C3) and 40% on N (14% on N2 and 13% on N3). Under 40 cm⁻¹ the fit can be off by tens of cm⁻¹, and can hide a weak instability. A mode can be low because its atoms are heavy, so these shares needn't show which atom is held most loosely.", "At 600 K its phonons are strongly damped. Heat then also shifts their frequencies, which is left out, and can change the value by a third or more. The widths and the four-phonon share may be too high, and the conductivity too low, since the crystal has stiff bonds, with phonons up to 3230 cm⁻¹, and where such bonds swing, as in a molecular ion, this method can overstate four-phonon scattering. Hydrogen's zero-point motion is large, and its effect on the force constants is left out. In our test, r²SCAN gave LiH 1.5 times its measured conductivity, and NaH 3 times a pressed pellet's.", "In its harmonic spectrum, by frozen waves, a mode at Γ or on the zone's boundary is too soft, beside the calculation's noise, to be sure of its frequency or that it's real.", "The remaining notes are on the crystal's structure and ground state.", "Its volume ends 10% smaller and its cell's a ends 7% shorter than in the measured structure from which it began. The calculation leaves out thermal and zero-point expansion."]}, "run_times": {"this_property": ["Drawing of randomly displaced supercells: 6 s on 4 vCPUs (Intel Xeon).", "r²SCAN+rVV10 single point, 74 runs: from 7 s (132 atoms, 4 k-points) to 44 s (220 atoms, 2 k-points) on 16 vCPUs, summing to 22 min.", "r²SCAN DFPT permittivity and Born charges with their ground state (44 atoms, 20 k-points, further k-points of its own for the field's response): 28 s on 16 vCPUs (Intel Xeon).", "phono3py and FourPhonon, phonon Boltzmann transport with three-phonon scattering and randomly sampled four-phonon processes, after a fit of force constants to given forces (44 atoms, 81 three-phonon q-points): 16 min on 16 vCPUs (Intel Xeon).", "Together these used 10 vCPU-hours."]}}